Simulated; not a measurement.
{"formula": "C15H15I2NO4S2", "space_group": "P-1", "property": "orbital make-up of the electronic states", "method": {"name": "r²SCAN+rVV10, with Löwdin's projections of the states", "program": "our DFT code", "known_error": "In our tests on 61 crystals, our DFT code and VASP agreed within 0.05 eV on a centre and 1 point on a share nine times in ten, but another choice of orbitals often changes a share by 10 to 60% of itself, and typically moves a centre by 0.1 eV, or by 0.3 for an early metal's d and 0.7 for a metal's p."}, "notes": ["Our DFT code projects the states on free atoms' orbitals, made orthogonal by Löwdin's method, and our own script averages over energy, so counts and shares are approximate.", "A shell's centre is the mean energy of the middle 80% of its filled states, over all its element's atoms, and its marks are the means around their 10% and 90% points. Its count includes its share of the bonds, so a formally empty shell has one too.", "Energies are from the valence-band top, and states are counted down to −12 eV. A shell may have gaps between its marks, so its centre is a mean and needn't be a level. Weight in a distant band can pull a mark far out, and the centre too.", "The shares of the highest filled and the lowest empty state are means over any states that are degenerate with them. Those within 0.3 eV can differ, since a flatter band nearby can outweigh that state.", "The rest of the states lies in shells that aren't named, such as most elements' outer s, or in no orbital, as between the atoms.", "These states are calculated without spin–orbit coupling, which would split I 5p.", "The remaining notes are on the crystal's structure and ground state.", "In a crystal of molecules, the gap in r²SCAN+rVV10 was typically 35 to 45% narrower than by G₀W₀ in our tests."], "caution": "Some of these results are doubtful; see the notes after them.", "structure": {"cell": {"a": 7.692, "b": 10.322, "c": 11.608, "alpha": 84.09, "beta": 73.23, "gamma": 78.38}, "sites": [["C", "2i", 0.0016, 0.2029, 0.4601], ["C", "2i", 0.0446, 0.3048, 0.5269], ["C", "2i", 0.1371, 0.4931, 0.7348], ["C", "2i", 0.1888, 0.2545, 0.1235], ["C", "2i", 0.2928, 0.5826, 0.8539], ["C", "2i", 0.3116, 0.7159, 0.103], ["C", "2i", 0.3182, 0.1272, 0.0843], ["C", "2i", 0.3193, 0.1301, 0.3989], ["C", "2i", 0.3459, 0.2615, 0.4076], ["C", "2i", 0.3715, 0.3558, 0.958], ["C", "2i", 0.3903, 0.6047, 0.6339], ["C", "2i", 0.4188, 0.4574, 0.8763], ["C", "2i", 0.4757, 0.7439, 0.0303], ["C", "2i", 0.4735, 0.7231, 0.6335], ["C", "2i", 0.4827, 0.0475, 0.3521], ["H", "2i", 0.0267, 0.7536, 0.6242], ["H", "2i", 0.0741, 0.2607, 0.6107], ["H", "2i", 0.0264, 0.4883, 0.8179], ["H", "2i", 0.0704, 0.6121, 0.4525], ["H", "2i", 0.046, 0.2398, 0.1558], ["H", "2i", 0.1167, 0.8388, 0.4847], ["H", "2i", 0.0767, 0.5164, 0.659], ["H", "2i", 0.1666, 0.5892, 0.9284], ["H", "2i", 0.2257, 0.2958, 0.1948], ["H", "2i", 0.2246, 0.3942, 0.7226], ["H", "2i", 0.2869, 0.0875, 0.0103], ["H", "2i", 0.3109, 0.0533, 0.1588], ["H", "2i", 0.3344, 0.6104, 0.556], ["H", "2i", 0.3554, 0.6679, 0.8561], ["H", "2i", 0.4997, 0.5156, 0.6233], ["O", "2i", 0.1527, 0.0924, 0.4332], ["O", "2i", 0.2019, 0.3596, 0.4541], ["O", "2i", 0.1957, 0.3508, 0.024], ["O", "2i", 0.4932, 0.8521, 0.9547], ["N", "2i", 0.2376, 0.5956, 0.7417], ["S", "2i", 0.3329, 0.8717, 0.6815], ["S", "2i", 0.3442, 0.5702, 0.1867], ["I", "2i", 0.0571, 0.8362, 0.1212], ["I", "2i", 0.4877, 0.1461, 0.6906]], "relaxed_in": "r²SCAN+rVV10", "starting_structure": "a measured one from the Crystallography Open Database"}, "values": {"filled_shells": {"C 2p": {"electrons_per_atom": 2.6, "centre_eV": -5.89, "lower_mark_eV": -9.6, "upper_mark_eV": -1.7}, "H 1s": {"electrons_per_atom": 0.7, "centre_eV": -5.95, "lower_mark_eV": -10.0, "upper_mark_eV": -2.9}, "O 2p": {"electrons_per_atom": 4.2, "centre_eV": -5.33, "lower_mark_eV": -9.3, "upper_mark_eV": -1.6}, "N 2p": {"electrons_per_atom": 3.3, "centre_eV": -4.14, "lower_mark_eV": -8.4, "upper_mark_eV": -0.5}, "S 3p": {"electrons_per_atom": 3.8, "centre_eV": -4.02, "lower_mark_eV": -8.0, "upper_mark_eV": -0.6}, "I 5p": {"electrons_per_atom": 4.9, "centre_eV": -2.6, "lower_mark_eV": -5.6, "upper_mark_eV": -1.1}}, "shares_within_0.3_eV_of_the_valence_band_top_percent": {"C 2p": 56, "I 5p": 18, "O 2p": 12, "N 2p": 5, "H 1s": 4, "S 3p": 3, "the rest": 3}, "shares_within_0.3_eV_of_the_conduction_band_bottom_percent": {"I 5p": 33, "C 2p": 24, "S 3p": 5, "H 1s": 2, "O 2p": 2, "the rest": 33}, "shares_of_the_highest_filled_state_percent": {"C 2p": 59, "I 5p": 18, "O 2p": 11, "N 2p": 5, "H 1s": 5, "the rest": 3}, "shares_of_the_lowest_empty_state_percent": {"I 5p": 35, "C 2p": 20, "S 3p": 5, "H 1s": 3, "O 2p": 1, "the rest": 35}}, "ground_state": {"method": "r²SCAN+rVV10", "program": "our DFT code", "energy_above_hull_meV_per_atom": 325, "magnetic_order": "none"}, "notes_on_the_results": {"notes": ["What a shell has below the lowest energy that is counted, as in the 2s bands of N, O and F, is left out, so its count can be short. That limit may run through a band here, so the marks and centres of H 1s may depend on it.", "The remaining notes are on the crystal's structure and ground state.", "Its volume ends 5% smaller than in the measured structure from which it began. The calculation leaves out thermal and zero-point expansion."]}, "run_times": {"this_property": ["Our DFT code, r²SCAN+rVV10 single point with density of states (78 atoms, 36 k-points, 240-point k-mesh for the density of states): 5.3 min on 16 vCPUs (Intel Xeon)."]}}